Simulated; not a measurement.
{"material": "amorphous SiO₂/largely crystalline HfO₂ with an oxide layer of 50% Ca and 50% Ta", "family": "dipole layers between amorphous silica and largely crystalline hafnia", "design": {"dopant": "Ta", "codopant": "Ca", "share": 50}, "added_cations_1e14_per_cm2": {"Ca": 3.63, "Ta": 3.63}, "method": "Learned potentials made this structure. NEP89 quenched the two films, and PET-MAD relaxed them, and then, with every mass set to 25 u, melted the middle of the stack at 5000 K, held it at 3200 K for 4.5 ps, cooled it to 1400 K in 9 ps and then to 100 K, and relaxed it. r²SCAN at 500 eV (PAW, Γ point, dipole correction) then relaxed it for up to 12 steps, towards 0.12 eV/Å. Atoms tagged 0 stayed where the potentials put them, and those tagged 2 moved as one body. The undoped stacks' and crystalline oxides' values were calculated beforehand in the DFT code, with the same PAW files. A threshold shift is the vacuum step of a blank, which is the same stack with a layer of HfO₂, less this stack's.", "check_against_measurements": "This method missed its check: for six elements, differences between mean shifts were 0.32 V off, where 0.25 was allowed and predicting no change gives 0.44. That supports a large change's direction, and not its size. The other quantities are unchecked. No measured shift was compared for Ca.", "limits": "There is no silicon channel, gate metal or fixed charge, and the layer was put at the interface by hand. The potentials have no explicit long-range electrostatics. PET-MAD's energies favour large dipoles more than r²SCAN's do, so it probably exaggerates differences between layers. The slab's free faces can set its gap. The melt's height is fixed by an assumed volume for each oxide, which the added thickness mostly repeats.", "note": "This is one small glass. Its step scatters from glass to glass by 0.6 to 1.2 V, depending on the layer, so only the mean of many is a prediction. A state's shares are as the DFT code divides it among the atoms, and another division would give other shares.", "zero_of_the_shifts": "The blank only adds HfO₂ to HfO₂, which should shift nothing, yet its vacuum step lies 0.26 ± 0.05 V from that of the stack with no layer, for an unknown cause. So the zero of these shifts is unsure by about that much, and those from the blank were mostly more negative than the measured ones.", "threshold_shift_of_all_cells_V": {"mean": -0.554, "standard_error": 0.076, "cells": 128, "mean_from_the_stack_with_no_layer": -0.289}, "r2SCAN": {"vacuum_step_hafnia_less_silica_eV": -0.683, "slab_gap_eV": 4.02, "highest_filled_state_shares": {"Si": 0.0, "O": 0.95, "Hf": 0.04, "Ta": 0.0, "Ca": 0.0}, "lowest_empty_state_shares": {"Si": 0.02, "O": 0.35, "Hf": 0.13, "Ta": 0.48, "Ca": 0.02}, "threshold_shift_V": -0.922, "largest_force_left_eV_per_angstrom": 0.367, "dopants": {"Ca": {"effective_coordination_number": 5.52, "oxygen_bond_angstrom": 2.369, "share_of_its_oxygens_on_Si": 0.38, "share_of_its_oxygens_on_Hf": 0.57}, "Ta": {"effective_coordination_number": 4.6, "oxygen_bond_angstrom": 1.908, "share_of_its_oxygens_on_Si": 0.47, "share_of_its_oxygens_on_Hf": 0.47}}, "Si_O_Si_bridges": 43, "oxygens_on_one_Si": 11, "O_O_bonds": 0}, "structure_from_the_learned_potentials": {"cell_angstrom": [10.5, 10.5, 29.0], "elements": "Si Si O O Si O O Si O Si Si Si O O O O Si Si O O O O Si O O O O O Si O Si O O O O O Si O Si O Si O O O O O O O O O Si O Si Si Si Si O Si O O O O O Si Si O O O O O O Si O Hf O Hf O O O O O O O O O Hf O Hf Hf O O O O O O Hf Hf O Hf Hf O O O O O O Hf Hf O Hf Hf Hf O O Hf O Hf O O Hf O Hf O O Hf Hf O Hf O O O O O O Hf O O O O Hf O Hf O O Ta O O O O Ta Ca Ca O Ta O O O O O O Ta O Ca O O Ca", "tags": "0110000100011010001011010101101001010110101110000001011100011110110101012221211111212112122112121111211222211121222122222222121122211122112211111111111111111111111111", "positions_angstrom": [[4.136, 7.156, 6.282], [5.812, 6.376, 11.34], [7.652, 2.971, 11.196], [8.192, 3.64, 8.6], [0.783, 10.255, 5.934], [3.46, 0.611, 8.966], [5.888, 6.121, 8.5], [2.61, 3.888, 12.221], [10.328, 5.417, 7.879], [1.398, 2.364, 6.427], [1.23, 7.497, 5.853], [4.534, 5.793, 13.983], [6.756, 0.541, 11.454], [1.045, 3.868, 6.003], [5.469, 2.433, 9.923], [9.166, 0.664, 8.799], [3.33, 0.616, 7.358], [4.938, 7.411, 8.897], [5.917, 5.283, 14.634], [4.761, 0.127, 6.819], [5.253, 2.342, 12.502], [3.512, 4.008, 15.682], [5.347, 4.935, 7.478], [2.534, 8.963, 10.431], [4.253, 4.158, 8.388], [5.199, 6.782, 12.793], [7.31, 9.97, 7.035], [1.129, 6.204, 9.964], [8.87, 7.532, 11.001], [4.71, 5.647, 6.163], [8.741, 3.473, 10.106], [0.608, 2.029, 7.808], [0.932, 1.259, 5.298], [1.133, 0.611, 10.069], [3.703, 7.352, 7.841], [3.167, 3.624, 10.713], [5.804, 9.42, 7.103], [3.432, 0.586, 11.624], [10.448, 6.824, 15.0], [8.168, 1.87, 6.653], [0.057, 1.413, 9.209], [9.794, 10.191, 6.53], [5.509, 4.857, 10.834], [4.177, 0.725, 14.32], [3.541, 5.006, 12.908], [0.265, 6.257, 5.41], [1.03, 7.616, 7.482], [5.348, 8.243, 6.035], [2.071, 10.156, 6.952], [5.714, 8.797, 8.607], [7.937, 3.423, 7.027], [10.07, 2.578, 10.202], [8.584, 0.428, 7.277], [2.655, 0.03, 10.276], [4.58, 3.791, 9.947], [0.189, 5.503, 11.147], [6.418, 3.913, 6.85], [10.377, 4.962, 6.316], [2.784, 7.264, 5.425], [4.695, 7.257, 10.477], [8.387, 0.753, 13.974], [9.315, 4.897, 10.588], [7.068, 4.03, 16.558], [0.256, 6.779, 8.647], [3.915, 1.443, 12.931], [7.345, 6.874, 11.116], [2.973, 2.084, 6.729], [9.488, 7.525, 9.453], [0.846, 8.879, 5.083], [8.862, 6.393, 15.158], [8.918, 4.305, 6.072], [6.291, 2.092, 11.28], [3.603, 0.297, 23.853], [10.222, 7.294, 22.39], [6.089, 2.045, 22.09], [8.639, 5.597, 19.788], [6.086, 5.544, 22.097], [4.733, 7.336, 20.189], [7.417, 0.32, 20.08], [7.424, 3.951, 19.729], [0.941, 3.844, 16.41], [3.298, 9.095, 15.369], [0.837, 9.043, 22.097], [0.916, 5.664, 14.462], [0.835, 5.545, 22.103], [0.681, 7.271, 18.608], [9.765, 2.202, 18.116], [2.31, 2.046, 23.482], [5.297, 9.333, 15.525], [8.851, 3.794, 23.858], [8.812, 2.05, 21.894], [6.109, 7.499, 16.226], [9.878, 0.344, 20.253], [3.565, 2.052, 21.898], [4.68, 9.072, 18.124], [10.222, 3.795, 22.387], [3.272, 2.025, 19.742], [2.227, 7.28, 19.924], [0.684, 3.676, 18.474], [6.018, 0.273, 18.582], [6.087, 9.044, 22.094], [9.971, 7.274, 20.295], [2.009, 2.118, 18.142], [3.563, 9.043, 21.901], [3.6, 3.794, 23.856], [8.809, 5.544, 21.901], [2.308, 5.543, 23.486], [3.33, 9.066, 19.725], [3.489, 6.532, 14.944], [8.614, 9.089, 19.807], [2.308, 9.043, 23.485], [8.601, 2.033, 19.789], [8.851, 0.297, 23.848], [8.85, 7.294, 23.86], [7.558, 9.043, 23.482], [7.181, 1.948, 18.23], [10.226, 0.295, 22.381], [6.41, 3.793, 23.907], [3.56, 5.544, 21.9], [7.559, 2.046, 23.478], [3.6, 7.294, 23.855], [4.975, 0.295, 22.383], [6.412, 0.296, 23.908], [1.16, 3.793, 23.914], [3.465, 5.529, 19.721], [7.557, 5.543, 23.485], [5.022, 5.535, 18.292], [5.939, 3.66, 18.414], [1.162, 0.296, 23.908], [1.16, 7.297, 23.917], [6.409, 7.295, 23.91], [2.267, 0.222, 19.917], [4.734, 0.26, 20.207], [2.196, 3.895, 19.903], [4.972, 3.794, 22.382], [8.812, 9.041, 21.9], [4.721, 3.773, 20.185], [9.938, 8.854, 18.303], [0.838, 2.046, 22.094], [4.972, 7.292, 22.384], [4.66, 2.037, 18.209], [6.048, 7.431, 18.561], [7.434, 7.27, 20.067], [9.933, 3.736, 20.255], [1.577, 8.997, 15.95], [0.358, 8.318, 14.458], [1.135, 4.544, 12.002], [6.396, 9.199, 13.829], [8.748, 8.983, 11.72], [7.646, 10.106, 12.823], [8.024, 1.851, 16.182], [2.744, 1.938, 15.969], [6.178, 0.276, 16.411], [2.188, 5.202, 16.0], [2.666, 2.548, 13.122], [2.005, 8.838, 17.84], [7.207, 9.102, 18.313], [7.607, 6.163, 17.842], [2.3, 5.628, 17.903], [1.058, 0.231, 16.026], [7.205, 5.862, 15.998], [10.138, 5.509, 18.409], [2.708, 7.461, 11.832], [10.046, 6.796, 11.93], [0.712, 7.094, 16.47], [0.64, 0.322, 18.382]]}, "structure_after_r2SCAN": {"cell_angstrom": [10.5, 10.5, 29.0], "elements": "Si Si O O Si O O Si O Si Si Si O O O O Si Si O O O O Si O O O O O Si O Si O O O O O Si O Si O Si O O O O O O O O O Si O Si Si Si Si O Si O O O O O Si Si O O O O O O Si O Hf O Hf O O O O O O O O O Hf O Hf Hf O O O O O O Hf Hf O Hf Hf O O O O O O Hf Hf O Hf Hf Hf O O Hf O Hf O O Hf O Hf O O Hf Hf O Hf O O O O O O Hf O O O O Hf O Hf O O Ta O O O O Ta Ca Ca O Ta O O O O O O Ta O Ca O O Ca", "tags": "0110000100011010001011010101101001010110101110000001011100011110110101012221211111212112122112121111211222211121222122222222121122211122112211111111111111111111111111", "positions_angstrom": [[4.136, 7.156, 6.282], [5.817, 6.329, 11.297], [7.677, 2.984, 11.165], [8.192, 3.64, 8.6], [0.783, 10.255, 5.934], [3.46, 0.611, 8.966], [5.888, 6.121, 8.5], [2.589, 3.945, 12.087], [10.328, 5.417, 7.879], [1.398, 2.364, 6.427], [1.23, 7.497, 5.853], [4.472, 5.638, 13.942], [6.751, 0.537, 11.264], [1.045, 3.868, 6.003], [5.489, 2.421, 9.84], [9.166, 0.664, 8.799], [3.33, 0.616, 7.358], [4.938, 7.411, 8.897], [5.981, 5.278, 14.458], [4.761, 0.127, 6.819], [5.328, 2.364, 12.431], [3.657, 4.473, 15.045], [5.347, 4.935, 7.478], [2.619, 8.958, 10.526], [4.253, 4.158, 8.388], [5.272, 6.712, 12.756], [7.31, 9.97, 7.035], [1.117, 6.202, 9.928], [8.84, 7.504, 10.923], [4.71, 5.647, 6.163], [8.778, 3.492, 10.091], [0.608, 2.029, 7.808], [0.932, 1.259, 5.298], [1.147, 0.579, 10.054], [3.703, 7.352, 7.841], [3.157, 3.53, 10.629], [5.804, 9.42, 7.103], [3.455, 0.617, 11.625], [10.421, 7.16, 14.526], [8.168, 1.87, 6.653], [0.069, 1.396, 9.209], [9.794, 10.191, 6.53], [5.508, 4.813, 10.786], [4.252, 0.912, 14.301], [3.49, 5.145, 12.644], [0.265, 6.257, 5.41], [1.03, 7.616, 7.482], [5.348, 8.243, 6.035], [2.071, 10.156, 6.952], [5.714, 8.797, 8.607], [7.937, 3.423, 7.027], [10.088, 2.57, 10.189], [8.584, 0.428, 7.277], [2.674, 0.006, 10.283], [4.583, 3.764, 9.917], [0.209, 5.54, 11.125], [6.418, 3.913, 6.85], [10.377, 4.962, 6.316], [2.784, 7.264, 5.425], [4.725, 7.264, 10.472], [8.401, 0.83, 13.727], [9.336, 4.913, 10.559], [7.298, 4.273, 16.266], [0.256, 6.779, 8.647], [3.962, 1.531, 12.858], [7.35, 6.813, 11.027], [2.973, 2.084, 6.729], [9.472, 7.526, 9.392], [0.846, 8.879, 5.083], [8.881, 6.653, 14.711], [8.918, 4.305, 6.072], [6.331, 2.094, 11.178], [3.736, 0.583, 23.379], [10.356, 7.58, 21.916], [6.222, 2.331, 21.616], [8.768, 5.883, 19.326], [6.22, 5.83, 21.623], [4.855, 7.653, 19.694], [7.548, 0.591, 19.631], [7.575, 4.214, 19.329], [1.167, 4.111, 15.928], [3.162, 9.237, 14.624], [0.971, 9.329, 21.623], [0.97, 6.051, 14.005], [0.968, 5.831, 21.629], [0.799, 7.576, 18.14], [9.894, 2.5, 17.646], [2.443, 2.331, 23.008], [5.194, 9.631, 15.302], [8.984, 4.079, 23.384], [8.945, 2.336, 21.42], [6.158, 7.692, 15.864], [10.012, 0.624, 19.773], [3.698, 2.338, 21.424], [4.753, 9.38, 17.522], [10.356, 4.081, 21.913], [3.412, 2.318, 19.287], [2.351, 7.596, 19.448], [0.795, 3.962, 18.04], [6.158, 0.56, 18.121], [6.221, 9.33, 21.62], [10.103, 7.567, 19.81], [2.12, 2.415, 17.723], [3.696, 9.329, 21.427], [3.734, 4.08, 23.382], [8.942, 5.83, 21.427], [2.442, 5.829, 23.012], [3.45, 9.361, 19.245], [3.53, 6.815, 14.602], [8.736, 9.367, 19.344], [2.442, 9.329, 23.011], [8.738, 2.302, 19.334], [8.984, 0.583, 23.374], [8.983, 7.58, 23.386], [7.691, 9.329, 23.008], [7.312, 2.211, 17.806], [10.359, 0.581, 21.907], [6.543, 4.079, 23.434], [3.693, 5.83, 21.426], [7.693, 2.331, 23.004], [3.733, 7.58, 23.381], [5.109, 0.581, 21.909], [6.546, 0.582, 23.434], [1.293, 4.079, 23.44], [3.594, 5.827, 19.265], [7.691, 5.829, 23.011], [5.136, 5.783, 17.842], [6.103, 3.93, 18.01], [1.296, 0.582, 23.434], [1.293, 7.582, 23.443], [6.543, 7.581, 23.436], [2.394, 0.499, 19.444], [4.856, 0.52, 19.718], [2.33, 4.214, 19.428], [5.105, 4.08, 21.908], [8.945, 9.327, 21.426], [4.844, 4.05, 19.739], [10.044, 9.146, 17.804], [0.971, 2.332, 21.62], [5.106, 7.578, 21.91], [4.783, 2.341, 17.746], [6.188, 7.69, 18.109], [7.563, 7.543, 19.635], [10.088, 4.01, 19.779], [1.542, 9.342, 15.449], [0.212, 8.695, 14.07], [1.068, 4.452, 11.918], [6.268, 9.344, 13.596], [8.705, 8.975, 11.578], [7.641, 10.133, 12.649], [8.12, 2.105, 15.722], [2.811, 2.361, 15.587], [6.324, 0.514, 16.0], [2.188, 5.637, 15.563], [2.738, 2.65, 13.067], [2.098, 9.14, 17.302], [7.302, 9.362, 17.885], [7.731, 6.415, 17.459], [2.4, 5.983, 17.438], [1.172, 0.609, 15.561], [7.265, 6.098, 15.618], [10.278, 5.792, 17.935], [3.212, 7.932, 12.365], [9.992, 6.804, 11.897], [0.77, 7.352, 15.985], [0.764, 0.619, 17.92]]}, "run_times": ["melt and quench of 2 cells with the learned potential PET-MAD, 64 runs (166 atoms): 2,098 to 5,606 s each on 4 vCPUs (AMD EPYC, Intel Xeon).", "r²SCAN relaxation, 128 runs (166 atoms): 123 to 838 s each on 16 vCPUs (AMD EPYC, Intel Xeon).", "HSE06 single point, 4 runs (166 atoms): 647 to 908 s each on 16 vCPUs (AMD EPYC, Intel Xeon)."]}